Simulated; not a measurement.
{"step": "Ta(NH3)Cl3* → Ta(NH2)Cl3* + H*", "face": "ε-TaN(10-11)", "about": "Part of a network of reactions for the thermal atomic layer deposition of TaN on itself. The slab was cut from the crystal at rev-vdW-DF2's lattice (a = 5.210, c = 2.913 Å), and is 9.2 Å thick, with its lowest 58% of atoms held and N outermost. In rev-vdW-DF2 it had the lowest surface energy of 12 endings with the film's own formula, of 4 low-index faces that aren't polar, each in its smallest cell. In rev-vdW-DF2's tests of this slab with Cl, CO and an adatom, a finer k-mesh than the energies' moved an energy of adsorption by up to 0.02 eV (0.7%), a wider cell (where the site was the same) by 0.006 eV (0.3%), and more held layers by 0.03 eV (1.1%), where the percentages are of those energies' mean size. Vibrations are taken on a rigid slab, so by the reduced mass the stretch of a bond to one of its N, other than H's, can be a quarter or more too low. The film is taken to be this form of the crystal, though it may grow in another, or be amorphous.", "method": "Plane-wave PAW DFT in our DFT code. rev-vdW-DF2 made the structures and vibrations, from starts that learned potentials proposed, and r²SCAN+rVV10, optB88-vdW and RPBE are single points on those structures. optB88-vdW is close kin to rev-vdW-DF2, so their agreement shows little, and RPBE has no dispersion, so it binds large fragments too weakly. A star marks what is adsorbed. Each fragment is alone in its cell on a clean face, where a film that grows is crowded and rough. Energies are electronic, with no zero-point energy unless they say so. The slab is Ta48N48, with its lowest 56 atoms held, in a cell of 1.12 nm² by 25 Å, with a dipole correction. Its k-mesh is 2×2 shifted for structures and 3×3 shifted for energies, which are extrapolated from a Gaussian smearing of 0.2 eV. Each energy had a search for lower electronic states. rev-vdW-DF2's also tested for a magnet, and the other methods have spin only where it found one. Wavenumbers are with the slab held still, so by the reduced mass the stretch of a bond to one of its atoms is too low, by up to about half where that atom is much the lighter. Reactants and products are each at their lowest found, and apart, from runs that aren't among those timed here. Atoms count as bonded within 1.22 times the sum of their covalent radii plus 0.1 Å, and hollows of different stacking aren't told apart.", "search": "The learned potential PET-MAD began 18 scans and 40 guesses with the bonds half made, and refined the lowest, which it also tried at 24 other places. Another learned potential climbed from 32 copies of the lowest tops. DFT tried 3 of the lowest paths, and a lower one may exist. Moves between sites and conformers are taken to be faster than the step. One calculator jumped between all these structures, which is the likely cause of any warning on its trajectory's energy.", "known_errors": ["Against 15 barriers of small molecules on Ru, Rh, Ir and NiAl, derived from measurements (three are those of functionals that match molecular beams, one of them RPBE), the mean absolute error was 0.41 eV (46% of the mean size) in rev-vdW-DF2, 0.50 (55%) in r²SCAN+rVV10, 0.35 (39%) in optB88-vdW and 0.16 (18%) in RPBE. On average rev-vdW-DF2 put the 7 from the gas 0.56 eV (77%) too low, the 5 splittings on the surface 0.29 eV (31%) too low and the 3 recombinations 0.28 eV (22%) too high. In rev-vdW-DF2, 29 differences between them of over 0.2 eV (0.87 on average) were 58% off, and 86% had the right sign. So rev-vdW-DF2 missed our pass mark (0.2 eV and 25%, with differences under 50% off and 85% right in sign). RPBE met it. Trends between faces are barely tested. No measured case had a halogen, a precursor or a large ligand, or was on Mo or a silicide.", "In all 26 whole reactions that were checked against tabulated enthalpies (of metal halides, carbonyls and RuO₄), all four methods put the way from the gaseous precursor to the film too far uphill, by a mean 1.6 to 1.9 eV a molecule (47% to 57% of the mean size). Their spread doesn't show this error, and how it's shared among the steps is unknown.", "A random 162 steps were searched again on PET-MAD alone, about three times as hard and from another seed. In rev-vdW-DF2 its top was over 0.1 eV lower (about 14% of a typical barrier) in 24, and that much higher in 11. Only 10 of the lower ones were converged saddles that lead to the products, and those were at most 0.5 eV lower.", "As a test of the program alone, VASP made r²SCAN+rVV10 single points on the same structures for 1099 steps of smaller fragments without spin. Its barriers differed from our DFT code's by a mean 0.004 eV (0.6% of their mean size), and by at most 0.03."], "outcome": "The top is a saddle that was converged on DFT's forces, with a negative curvature along its mode. DFT relaxations from its two sides gave the structures before and after it. Those could stop at 0.05 eV/Å, so either may be a shelf and no true minimum.", "top_above_the_reactants_eV": {"rev-vdW-DF2": 0.66, "r²SCAN+rVV10": 0.71, "optB88-vdW": 0.7, "RPBE": 0.74, "range": "0.08 eV, 11% of their mean size (0.05 eV without RPBE)"}, "reaction_energy_eV": {"rev-vdW-DF2": -1.26, "r²SCAN+rVV10": -1.33, "optB88-vdW": -1.28, "RPBE": -1.15, "range": "0.18 eV, 14% of their mean size (0.07 eV without RPBE)", "signs": "agree"}, "rates": {"about": "By transition-state theory, at kT/h over the highest in free energy of the top and the two sides, with no tunnelling, diffusion or count of equivalent paths. Where two fragments meet, a constant is per site, and is to be multiplied by both coverages. The adsorbate's atoms vibrate harmonically on a rigid slab, with imaginary modes and those under 50 cm⁻¹ raised to that, which understates the entropy of what is loosely bound.", "°C": [200, 300, 400], "forward": {"rev-vdW-DF2_zero_point_change_to_the_top_eV": -0.14, "rev-vdW-DF2_prefactor_over_the_top_at_300_°C_per_s": "1.8e+12", "log10_rate_constant_per_s": {"rev-vdW-DF2": [6.7, 7.7, 8.4], "r²SCAN+rVV10": [6.2, 7.2, 8.0], "optB88-vdW": [6.3, 7.3, 8.1], "RPBE": [5.9, 7.0, 7.8], "range": [0.8, 0.7, 0.6], "range_without_RPBE": [0.5, 0.5, 0.4]}}, "backward": {"rev-vdW-DF2_zero_point_change_to_the_top_eV": -0.03, "rev-vdW-DF2_prefactor_over_the_top_at_300_°C_per_s": "9.1e+12", "log10_rate_constant_per_s": {"rev-vdW-DF2": [-7.2, -3.6, -1.1], "r²SCAN+rVV10": [-8.5, -4.7, -2.0], "optB88-vdW": [-7.9, -4.2, -1.6], "RPBE": [-6.9, -3.4, -0.9], "range": [1.6, 1.3, 1.1], "range_without_RPBE": [1.3, 1.1, 0.9]}}}, "in_rev-vdW-DF2": {"apart": {"Ta(NH3)Cl3*": "Ta to 2 N and 5 Ta; Cl to 1 Ta (×2); Cl to 2 Ta", "Ta(NH2)Cl3*": "Ta to 2 N and 4 Ta; Cl to 2 Ta; Cl to 1 Ta; N to 1 Ta", "H*": "H to 2 Ta"}, "along_the_path": {"before": {"eV_against_the_top_on_the_structures_mesh": -0.14, "parting_N5–H8_Å": 1.05, "bonded": "Ta to 2 N and 4 Ta; Cl to 2 Ta; Cl to 1 Ta; N to 1 Ta"}, "top": {"eV_against_the_top_on_the_structures_mesh": 0.0, "parting_N5–H8_Å": 1.26, "bonded": "Ta to 2 N and 4 Ta; Cl to 2 Ta; Cl to 1 Ta; N to 1 Ta; H to 1 Ta"}, "after": {"eV_against_the_top_on_the_structures_mesh": -2.09, "parting_N5–H8_Å": 2.49, "bonded": "Ta to 2 N and 4 Ta; Cl to 1 Ta (×2); N to 1 Ta; H to 2 Ta"}}, "at_the_top": {"bonds_to_the_slab_Å": {"Ta1–N(s)": [2.05, 2.19], "Ta1–Ta(s)": [2.86, 3.02, 3.04, 3.59], "Cl3–Ta(s)": [2.54, 2.71], "Cl4–Ta(s)": [2.77], "N5–Ta(s)": [2.39], "H8–Ta(s)": [1.96]}, "own_bonds_Å": {"Ta1–Cl2": 2.37, "Ta1–Cl3": 2.87, "Ta1–Cl4": 2.5, "Ta1–N5": 2.23, "N5–H6": 1.03, "N5–H7": 1.03, "N5–H8": 1.26}, "bader_charge_e": -0.36, "bader_charges_e": {"Ta1": 1.81, "Cl2": -0.62, "Cl3": -0.66, "Cl4": -0.65, "N5": -1.13, "H6": 0.39, "H7": 0.4, "H8": 0.09}, "work_function_eV": {"clean": 4.28, "with_it": 4.47}, "d_band_centre_of_the_bonded_atoms_when_clean_eV": 0.92, "largest_move_of_a_slab_atom_Å": 0.14, "wavenumbers_cm-1": "1004i 52 73 86 93 129 132 139 159 163 177 228 256 319 345 507 556 699 944 1248 1483 1676 3275 3379", "structure_Å": "Ta1 0.00 0.00 1.13; Cl2 -0.55 -0.90 3.25; Cl3 -2.57 1.27 1.19; Cl4 0.60 2.32 1.84; N5 2.09 -0.51 1.72; H6 2.53 0.15 2.38; H7 2.03 -1.42 2.19; H8 2.94 -0.94 0.89; Ta(s) -1.81 0.38 -1.26; Ta(s) 0.18 3.02 -0.80; Ta(s) 0.18 -2.27 -0.88; N(s) 0.24 0.95 -0.83; Ta(s) 2.32 0.28 -0.52; N(s) -1.31 -1.23 0.13; Ta(s) -3.05 3.09 -0.52"}}, "notes": ["Past the top further bonds part, to give Ta(NH2)Cl2* + Cl* + H*, so the path doesn't end at the equation's products, and any backward rate follows only from detailed balance."], "run_times": ["a search for a fragment's poses with the learned potential PET-MAD (104 atoms): 563 s on 16 vCPUs (AMD EPYC).", "a search for a step's saddles with the learned potential PET-MAD (104 atoms): 1,331 s on 16 vCPUs (AMD EPYC).", "rev-vdW-DF2 search for a saddle and its ends in our DFT code, with the learned potential PET-MAD choosing the steps, 2 runs (104 atoms): 1,694 to 3,151 s each on 16 vCPUs (Intel Xeon).", "rev-vdW-DF2 relaxation of a slab in our DFT code (96 atoms): 72 s on 16 vCPUs (AMD EPYC).", "rev-vdW-DF2 single point on a slab in our DFT code, with a search for lower electronic states, 3 runs (96 to 104 atoms): 51 to 1,028 s each on 16 vCPUs (AMD EPYC, Intel Xeon).", "r²SCAN+rVV10 single point on a slab in our DFT code, with a search for lower electronic states, 2 runs (96 to 104 atoms): 514 to 526 s each on 16 vCPUs (Intel Xeon).", "optB88-vdW single point on a slab in our DFT code, with a search for lower electronic states, 2 runs (96 to 104 atoms): 78 to 103 s each on 16 vCPUs (AMD EPYC).", "RPBE single point on a slab in our DFT code, with a search for lower electronic states, 2 runs (96 to 104 atoms): 77 to 153 s each on 16 vCPUs (AMD EPYC, Intel Xeon).", "searches for saddles and their ends with a learned potential, and not DFT (104 atoms): 8 s on one shared H100.", "rev-vdW-DF2 force constants of an adsorbate by finite differences in our DFT code, 2 runs (104 atoms): 783 to 838 s each on 16 vCPUs (Intel Xeon)."]}